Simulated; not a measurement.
{"material": "amorphous SiO₂/largely crystalline HfO₂ with an oxide layer of 50% Ge and 50% Ho", "family": "dipole layers between amorphous silica and largely crystalline hafnia", "design": {"dopant": "Ho", "codopant": "Ge", "share": 50}, "added_cations_1e14_per_cm2": {"Ge": 3.63, "Ho": 3.63}, "method": "Learned potentials made this structure. NEP89 quenched the two films, and PET-MAD relaxed them, and then, with every mass set to 25 u, melted the middle of the stack at 5000 K, held it at 3200 K for 4.5 ps, cooled it to 1400 K in 9 ps and then to 100 K, and relaxed it. r²SCAN in our DFT code at 500 eV (PAW, Γ point, dipole correction) then relaxed it for up to 12 steps, towards 0.12 eV/Å. Atoms tagged 0 stayed where the potentials put them, and those tagged 2 moved as one body. The undoped stacks' and crystalline oxides' values were calculated beforehand in our DFT code, with the same PAW files. A threshold shift is the vacuum step of a blank, which is the same stack with a layer of HfO₂, less this stack's. The learned potential is poor for open 4f shells, so it melted Y in place of Ho, and only the DFT relaxation tells the two apart. There Ho is trivalent, with its 4f electrons held in the core, so their levels are left out of the gap.", "check_against_measurements": "This method missed its check: for six elements, differences between mean shifts were 0.32 V off, where 0.25 was allowed and predicting no change gives 0.44. That supports a large change's direction, and not its size. The other quantities are unchecked. No measured shift was compared for Ge. No measured shift was compared for Ho.", "limits": "There is no silicon channel, gate metal or fixed charge, and the layer was put at the interface by hand. The potentials have no explicit long-range electrostatics. PET-MAD's energies favour large dipoles more than r²SCAN's do, so it probably exaggerates differences between layers. The slab's free faces can set its gap. The melt's height is fixed by an assumed volume for each oxide, which the added thickness mostly repeats.", "note": "This is one small glass. Its step scatters from glass to glass by 0.6 to 1.2 V, depending on the layer, so only the mean of many is a prediction. A state's shares are as our DFT code divides it among the atoms, and another division would give other shares.", "caution": "Some of these results are doubtful; see the notes after them.", "zero_of_the_shifts": "The blank only adds HfO₂ to HfO₂, which should shift nothing, yet its vacuum step lies 0.26 ± 0.05 V from that of the stack with no layer, for an unknown cause. So the zero of these shifts is unsure by about that much, and those from the blank were mostly more negative than the measured ones. This layer's mean shift is negative from the blank and positive from the stack with no layer, so the calculation doesn't show which way it moves a threshold.", "threshold_shift_of_all_cells_V": {"mean": -0.225, "standard_error": 0.069, "cells": 126, "mean_from_the_stack_with_no_layer": 0.033}, "r2SCAN": {"vacuum_step_hafnia_less_silica_eV": -1.299, "slab_gap_eV": 3.73, "highest_filled_state_shares": {"O": 0.95, "Si": 0.04, "Hf": 0.0, "Ho": 0.01, "Ge": 0.0}, "lowest_empty_state_shares": {"O": 0.5, "Si": 0.01, "Hf": 0.35, "Ho": 0.09, "Ge": 0.06}, "threshold_shift_V": -0.124, "largest_force_left_eV_per_angstrom": 0.041, "dopants": {"Ge": {"effective_coordination_number": 3.95, "oxygen_bond_angstrom": 1.755, "share_of_its_oxygens_on_Si": 0.38, "share_of_its_oxygens_on_Hf": 0.56}, "Ho": {"effective_coordination_number": 5.07, "oxygen_bond_angstrom": 2.246, "share_of_its_oxygens_on_Si": 0.33, "share_of_its_oxygens_on_Hf": 0.71}}, "Si_O_Si_bridges": 40, "oxygens_on_one_Si": 15, "O_O_bonds": 0}, "structure_from_the_learned_potentials": {"cell_angstrom": [10.5, 10.5, 29.0], "elements": "O O Si O O O O O O Si Si O Si Si Si O O O Si O O O Si O O O Si Si O O Si O O O Si O Si O O Si O O O O O Si O Si O Si Si O O Si Si Si O O O O O Si O O O O Si Si O O O O Hf Hf O Hf O O Hf O Hf O O Hf Hf O Hf O Hf O O O O O O Hf O O O O O Hf O Hf O O Hf Hf O O Hf O O O O O O O O O Hf O O O O Hf O O Hf Hf Hf O O Hf O Hf Hf O O O O O Hf O O O O Ho O O O Ho Ge O O Ge Ge O Ho O Ho O O Ge O O", "tags": "1000010001111101010001000001111010010001110111011001110010010001001010101112121211112221212222111111221111212121222121221211221211112222222211221111111111111111111111", "positions_angstrom": [[5.19, 4.206, 10.086], [2.27, 1.735, 8.31], [4.449, 5.534, 6.112], [8.019, 7.15, 5.119], [8.524, 3.012, 6.344], [0.394, 4.621, 10.474], [5.318, 6.712, 5.371], [0.569, 9.319, 8.56], [6.514, 10.289, 7.61], [2.792, 0.756, 9.51], [2.735, 7.196, 11.944], [5.74, 8.349, 9.485], [1.79, 10.16, 12.29], [3.619, 10.176, 14.746], [6.81, 8.898, 8.427], [8.484, 0.141, 11.708], [5.598, 1.404, 5.747], [8.321, 9.048, 9.05], [6.651, 0.181, 6.012], [6.735, 7.722, 7.317], [9.37, 0.597, 7.763], [3.035, 0.009, 13.274], [8.494, 4.187, 7.456], [1.124, 5.967, 8.235], [9.398, 8.479, 6.81], [2.342, 7.92, 7.088], [1.857, 1.486, 6.722], [9.431, 4.066, 10.096], [4.051, 1.728, 10.255], [2.467, 6.423, 13.378], [8.052, 1.658, 11.613], [7.057, 4.287, 8.157], [5.668, 3.673, 14.379], [2.818, 5.676, 6.018], [5.484, 4.293, 8.502], [5.044, 1.508, 12.754], [4.62, 2.615, 6.244], [8.17, 0.663, 5.575], [8.886, 5.684, 7.04], [5.555, 8.342, 11.089], [4.333, 1.008, 15.409], [7.207, 5.211, 12.824], [1.88, 10.378, 6.49], [4.334, 7.465, 11.69], [0.423, 10.437, 12.998], [1.607, 5.294, 9.663], [4.791, 5.529, 7.707], [3.786, 3.542, 10.576], [5.187, 9.92, 11.301], [1.972, 9.331, 7.723], [1.638, 6.504, 6.768], [9.041, 2.748, 10.919], [1.955, 0.461, 10.842], [6.618, 4.988, 14.287], [9.27, 1.555, 6.44], [6.573, 7.714, 5.697], [2.262, 6.399, 10.621], [0.367, 1.914, 6.163], [4.869, 4.063, 5.512], [6.653, 1.654, 10.682], [4.868, 2.918, 7.846], [9.285, 6.987, 6.158], [3.149, 9.836, 8.715], [8.446, 5.364, 10.436], [9.59, 3.572, 8.484], [6.321, 9.27, 5.225], [5.31, 1.018, 11.28], [9.541, 9.507, 8.066], [8.233, 5.753, 18.056], [3.066, 2.214, 5.925], [2.698, 4.079, 9.505], [0.346, 6.641, 5.767], [5.059, 4.483, 19.588], [6.615, 1.944, 18.276], [1.571, 5.576, 18.234], [3.12, 0.783, 22.343], [6.749, 0.696, 20.139], [8.369, 9.875, 21.865], [4.823, 10.04, 19.704], [6.618, 7.47, 23.878], [0.739, 9.902, 16.663], [0.544, 2.842, 19.445], [6.721, 3.284, 19.804], [6.243, 1.677, 14.306], [10.119, 6.031, 22.355], [3.115, 4.657, 23.828], [8.372, 3.366, 23.451], [6.475, 5.926, 20.246], [4.87, 8.618, 23.449], [6.511, 8.803, 19.605], [1.37, 7.147, 22.062], [4.868, 1.902, 22.058], [4.87, 7.149, 22.06], [3.117, 9.907, 23.811], [4.737, 8.957, 14.595], [8.465, 9.877, 19.634], [9.361, 7.188, 12.712], [1.131, 7.828, 17.429], [10.29, 8.661, 15.299], [10.231, 5.494, 20.062], [10.118, 7.469, 23.877], [3.119, 6.03, 22.355], [3.414, 6.924, 16.153], [1.703, 4.407, 19.801], [0.105, 9.96, 18.592], [2.938, 3.544, 15.812], [6.618, 6.033, 22.352], [1.215, 0.915, 19.457], [10.123, 2.217, 23.871], [9.759, 0.904, 20.316], [8.369, 8.621, 23.45], [8.643, 3.177, 17.797], [8.374, 4.625, 21.872], [1.373, 1.901, 22.053], [1.365, 9.873, 21.864], [4.966, 6.008, 18.229], [6.622, 9.913, 23.821], [3.701, 8.607, 18.953], [4.875, 9.874, 21.865], [10.124, 4.659, 23.829], [3.138, 6.908, 18.226], [3.119, 2.213, 23.878], [7.542, 10.37, 14.715], [7.102, 1.934, 16.189], [4.865, 4.623, 21.872], [4.869, 3.366, 23.453], [5.299, 3.357, 17.692], [6.62, 4.66, 23.823], [10.192, 6.608, 18.327], [6.767, 7.108, 18.624], [3.59, 2.297, 17.148], [2.43, 9.552, 15.64], [8.368, 7.15, 22.06], [10.121, 0.782, 22.345], [6.619, 2.22, 23.874], [1.37, 8.617, 23.449], [6.619, 0.784, 22.346], [3.122, 7.467, 23.881], [10.119, 9.911, 23.82], [8.371, 1.901, 22.058], [3.249, 5.807, 20.193], [3.075, 0.585, 20.254], [1.372, 3.366, 23.451], [1.37, 4.622, 21.87], [5.445, 6.135, 14.559], [7.693, 2.205, 13.109], [8.843, 7.98, 18.997], [8.92, 3.454, 20.034], [6.943, 7.765, 11.71], [7.907, 0.196, 17.848], [7.775, 4.876, 15.375], [9.139, 9.359, 13.286], [8.279, 0.582, 16.141], [4.938, 0.819, 18.152], [3.257, 3.315, 19.125], [8.69, 4.596, 16.792], [8.102, 6.383, 11.865], [6.232, 7.798, 16.761], [3.619, 4.542, 14.081], [10.165, 5.562, 16.469], [1.132, 7.061, 15.264], [1.916, 8.571, 11.947], [3.438, 3.747, 12.087], [5.002, 7.541, 15.588], [9.966, 0.816, 16.015], [1.969, 1.054, 17.587]]}, "structure_after_r2SCAN": {"cell_angstrom": [10.5, 10.5, 29.0], "elements": "O O Si O O O O O O Si Si O Si Si Si O O O Si O O O Si O O O Si Si O O Si O O O Si O Si O O Si O O O O O Si O Si O Si Si O O Si Si Si O O O O O Si O O O O Si Si O O O O Hf Hf O Hf O O Hf O Hf O O Hf Hf O Hf O Hf O O O O O O Hf O O O O O Hf O Hf O O Hf Hf O O Hf O O O O O O O O O Hf O O O O Hf O O Hf Hf Hf O O Hf O Hf Hf O O O O O Hf O O O O Ho O O O Ho Ge O O Ge Ge O Ho O Ho O O Ge O O", "tags": "1000010001111101010001000001111010010001110111011001110010010001001010101112121211112221212222111111221111212121222121221211221211112222222211221111111111111111111111", "positions_angstrom": [[5.194, 4.204, 10.087], [2.27, 1.735, 8.31], [4.449, 5.534, 6.112], [8.019, 7.15, 5.119], [8.524, 3.012, 6.344], [0.446, 4.646, 10.477], [5.318, 6.712, 5.371], [0.569, 9.319, 8.56], [6.514, 10.289, 7.61], [2.796, 0.767, 9.487], [2.769, 7.298, 11.862], [5.724, 8.357, 9.461], [1.776, 10.264, 12.208], [3.66, 10.37, 14.563], [6.81, 8.898, 8.427], [8.527, 0.203, 11.632], [5.598, 1.404, 5.747], [8.321, 9.041, 9.047], [6.651, 0.181, 6.012], [6.735, 7.722, 7.317], [9.37, 0.597, 7.763], [3.037, 0.224, 13.114], [8.494, 4.187, 7.456], [1.124, 5.967, 8.235], [9.398, 8.479, 6.81], [2.342, 7.92, 7.088], [1.857, 1.486, 6.722], [9.477, 4.128, 10.067], [4.056, 1.739, 10.205], [2.482, 6.55, 13.294], [8.086, 1.714, 11.512], [7.057, 4.287, 8.157], [5.684, 3.842, 14.217], [2.818, 5.676, 6.018], [5.484, 4.293, 8.502], [5.099, 1.631, 12.618], [4.62, 2.615, 6.244], [8.17, 0.663, 5.575], [8.886, 5.684, 7.04], [5.588, 8.406, 11.066], [4.382, 1.183, 15.242], [7.225, 5.323, 12.652], [1.88, 10.378, 6.49], [4.374, 7.523, 11.654], [0.424, 10.474, 12.959], [1.641, 5.323, 9.652], [4.791, 5.529, 7.707], [3.776, 3.55, 10.543], [5.225, 9.984, 11.246], [1.972, 9.331, 7.723], [1.638, 6.504, 6.768], [9.092, 2.814, 10.881], [1.872, 0.553, 10.762], [6.633, 5.154, 14.12], [9.27, 1.555, 6.44], [6.573, 7.714, 5.697], [2.304, 6.465, 10.56], [0.367, 1.914, 6.163], [4.869, 4.063, 5.512], [6.707, 1.68, 10.545], [4.868, 2.918, 7.846], [9.285, 6.987, 6.158], [3.149, 9.836, 8.715], [8.533, 5.467, 10.346], [9.59, 3.572, 8.484], [6.321, 9.27, 5.225], [5.365, 1.076, 11.175], [9.541, 9.507, 8.066], [8.321, 6.12, 17.752], [3.066, 2.214, 5.925], [2.719, 4.107, 9.452], [0.346, 6.641, 5.767], [5.178, 4.815, 19.347], [6.736, 2.287, 18.062], [1.653, 5.879, 17.983], [3.213, 1.14, 22.09], [6.846, 1.05, 19.909], [8.463, 10.232, 21.611], [4.924, 10.37, 19.46], [6.712, 7.827, 23.624], [0.806, 10.164, 16.49], [0.665, 3.167, 19.178], [6.848, 3.641, 19.579], [6.258, 1.845, 14.184], [10.212, 6.388, 22.101], [3.209, 5.014, 23.574], [8.466, 3.723, 23.197], [6.569, 6.28, 19.992], [4.964, 8.975, 23.195], [6.616, 9.154, 19.336], [1.464, 7.504, 21.808], [4.961, 2.258, 21.804], [4.963, 7.506, 21.806], [3.211, 10.264, 23.558], [4.767, 9.154, 14.349], [8.563, 10.196, 19.404], [9.417, 7.308, 12.62], [1.241, 8.143, 17.276], [10.303, 8.867, 15.215], [10.31, 5.802, 19.818], [10.211, 7.826, 23.624], [3.213, 6.387, 22.101], [3.475, 7.179, 15.96], [1.793, 4.735, 19.552], [0.159, 10.263, 18.422], [2.98, 3.763, 15.672], [6.712, 6.39, 22.098], [1.291, 1.232, 19.249], [10.217, 2.573, 23.617], [9.824, 1.302, 20.066], [8.463, 8.978, 23.196], [8.749, 3.52, 17.614], [8.468, 4.982, 21.618], [1.467, 2.258, 21.799], [1.458, 10.23, 21.61], [5.059, 6.325, 17.989], [6.715, 10.27, 23.567], [3.816, 8.938, 18.706], [4.968, 10.231, 21.612], [10.218, 5.016, 23.575], [3.222, 7.226, 18.031], [3.213, 2.57, 23.624], [7.589, 10.562, 14.604], [7.234, 2.246, 15.98], [4.958, 4.98, 21.618], [4.962, 3.723, 23.199], [5.401, 3.664, 17.472], [6.713, 5.017, 23.569], [10.266, 6.921, 18.101], [6.857, 7.448, 18.366], [3.672, 2.564, 17.012], [2.47, 9.729, 15.445], [8.461, 7.507, 21.807], [10.215, 1.139, 22.091], [6.713, 2.576, 23.62], [1.463, 8.974, 23.195], [6.713, 1.141, 22.092], [3.215, 7.824, 23.627], [10.212, 10.268, 23.566], [8.464, 2.258, 21.804], [3.33, 6.153, 19.946], [3.177, 0.936, 20.006], [1.466, 3.722, 23.197], [1.463, 4.978, 21.616], [5.469, 6.31, 14.374], [7.705, 2.312, 12.974], [8.931, 8.292, 18.782], [9.043, 3.732, 19.834], [6.996, 7.878, 11.673], [8.002, 0.517, 17.642], [7.82, 5.1, 15.178], [9.13, 9.44, 13.233], [8.378, 0.87, 15.941], [5.065, 1.135, 17.917], [3.369, 3.643, 18.913], [8.8, 4.905, 16.561], [8.173, 6.498, 11.762], [6.309, 8.079, 16.492], [3.638, 4.702, 13.944], [10.279, 5.85, 16.22], [1.238, 7.327, 15.122], [1.979, 8.686, 11.851], [3.387, 3.78, 12.037], [5.056, 7.751, 15.363], [10.062, 1.088, 15.808], [2.056, 1.3, 17.392]]}, "notes_on_the_results": {"known_limit": "Where our DFT code holds a lanthanide's 4f shell in the core, it uses pslibrary's PAW files with an added f projector. That projector was set by agreement with VASP, so a repeat in VASP isn't wholly independent. "}, "run_times": ["melt and quench of 2 cells with the learned potential PET-MAD, 64 runs (166 atoms): 2,345 to 5,804 s each on 4 vCPUs (AMD EPYC, Intel Xeon).", "r²SCAN relaxation in our DFT code, 127 runs (166 atoms): 104 to 1,293 s each on 16 vCPUs (AMD EPYC, Intel Xeon).", "HSE06 single point in our DFT code, 4 runs (166 atoms): 643 to 992 s each on 16 vCPUs (AMD EPYC)."]}